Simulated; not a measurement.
{"formula": "LaNi4In6", "space_group": "I-42m", "property": "relaxed structure and formation energy", "method": {"name": "r²SCAN", "program": "dft", "known_error": "On alloys and other crystals with few anions or none in our tests, it missed measured formation enthalpies by 0.05 eV per atom and volumes by 1.5% on average. Its competing phases and elements may have used any of our builds. Put on one zero, their energies agreed within 0.13 meV per atom in nine of ten, but about one magnetic run in fifty ended in another state."}, "notes": ["A learned potential took the relaxation's first steps, and DFT finished it. No distortion of lower symmetry was looked for, except any that an order of spins or orbitals brings, so the crystal may be unstable against one.", "The hull is built from a list of measured and predicted phases of these elements, in the same method. Most of those were relaxed by a learned potential and then loosely by DFT, which in a few left the potential's cell as it was.", "In our tests the cohesive energies of 22 transition metals missed by 0.4 eV per atom on average, and a compound carries its elements' errors in proportion.", "The states at the Fermi level are averaged over about 0.1 eV.", "A label such as In1 counts that element's sites, in the structure's order.", "The formation energy is relative to double hcp La, ferromagnetic fcc Ni and tetragonal In.", "Our list of phases has no other structure of this formula, so none was compared."], "structure": {"cell": {"a": 6.724, "c": 9.523}, "sites": [["La", "2a", 0, 0, 0], ["Ni", "8i", 0.1625, 0.1625, 0.4283], ["In", "4c", 0, 0.5, 0], ["In", "8i", 0.183, 0.183, 0.7067]], "relaxed_in": "r²SCAN", "before_relaxation": {"source": "a calculated one from the Alexandria database", "space_group": "I-42m", "cell": {"a": 6.786, "c": 9.635}, "sites": [["La", "2a", 0, 0, 0], ["Ni", "8i", 0.1626, 0.1626, 0.429], ["In", "4c", 0, 0.5, 0], ["In", "8i", 0.183, 0.183, 0.7079]]}}, "values": {"formation_energy_eV_per_atom": -0.354, "energy_above_hull_meV_per_atom": 2, "cohesive_energy_eV_per_atom": 3.71, "band_gap_eV": 0.0, "states_at_fermi_level_per_eV_per_atom": 0.32, "unenhanced_sommerfeld_coefficient_mJ_per_K2_per_mol_of_atoms": 0.75, "density_g_per_cm3": 8.2, "volume_Å3_per_atom": 19.57, "magnetic_order": "none", "dimensions_of_bonding": 3, "is_polar": false, "nearest_neighbours_Å": {"Ni–In": 2.57, "La–Ni": 3.28}, "neighbours": {"La": "4 Ni at 3.28 Å and 12 In (4 at 3.29, 4 at 3.36 and 4 at 3.60 Å)", "Ni": "6 In (1 at 2.57, 2 at 2.61 and 3 at 2.66 Å), 2 Ni at 2.58 Å and 1 La at 3.28 Å [1 more Ni at 3.09 Å]", "In1": "4 Ni at 2.61 Å, 4 In at 3.15 Å and 2 La at 3.36 Å", "In2": "4 Ni (1 at 2.57 and 3 at 2.66 Å), 7 In (2 at 3.15, 1 at 3.48 and 4 at 3.58 Å) and 2 La at 3.29 and 3.60 Å"}, "lowest_mixture_of_other_formulas": [{"formula": "NiIn", "space_group": "P6/mmm", "share_of_atoms": 0.485, "formation_energy_eV_per_atom": -0.222, "structure_is_from": "the Materials Project"}, {"formula": "LaNiIn4", "space_group": "Cmcm", "share_of_atoms": 0.364, "formation_energy_eV_per_atom": -0.494, "structure_is_from": "the Materials Project"}, {"formula": "LaNi2In2", "space_group": "C2/m", "share_of_atoms": 0.151, "formation_energy_eV_per_atom": -0.449, "structure_is_from": "Alexandria"}], "energy_above_that_mixture_meV_per_atom": 2}, "notes_on_the_results": {"notes": ["The relaxed crystal is itself among the listed phases, one from Alexandria.", "No lower state came from starting with parallel spins."]}, "run_times": {"relaxation_and_ground_state": ["The learned potential PET-OMat, first guess at the structure, which DFT may not use (11 atoms): 18 s on 4 vCPUs (Intel Xeon).", "r²SCAN single point, 5 runs (11 atoms): from 13 s (144 k-points, light settings) to 35 s (432 k-points) on 4 vCPUs (AMD EPYC), summing to 1.9 min.", "r²SCAN relaxation (11 atoms, 200 k-points, 5 steps): 12 s on 16 vCPUs (AMD EPYC).", "r²SCAN single point with band energies (11 atoms, 200 k-points, bands at 106 k-points): 9 s on 16 vCPUs (AMD EPYC).", "Together these used 15 vCPU-minutes."]}}